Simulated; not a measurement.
{"property": "formation energy and charge levels of a defect in a 2D semiconductor or insulator", "host": "monolayer GeSe (puckered)", "formula": "GeSe", "defect": "an adatom of Ni", "symbol": "Ni_ad", "series": ["Adatoms on monolayer GeSe, with what is put in changing", "Monolayers with Ni as an adatom, with the host changing"], "method": "Plane-wave PAW DFT in our DFT code, on a free-standing monolayer that repeats only in its plane, with no symmetry and no vibrations. r²SCAN+rVV10 made 130 rough relaxations in a cell of 48 sites at one k-point, from different sites, remade bonds, random moves and net spins, and from the lowest neutral shapes among 120 relaxations in the learned potential PET-MAD and in another. r²SCAN+rVV10 relaxed the lowest few at each charge in the main cell of 100 sites at Γ, and HSE06, which has no dispersion here, relaxed the lowest few of those, and each charge's shape at the next. r²SCAN+rVV10 also tried HSE06's lowest. rev-vdW-DF2 relaxed only r²SCAN+rVV10's lowest, or failing that HSE06's. Each of these three functionals has its own lattice, which is held. Forces were brought under 0.025 eV/Å. The charges from −2 to +2 were tried. The screened hybrid is a single point on HSE06's structure. It is r²SCAN with a share of exact exchange that follows the sheet's calculated screening, from 8% at short range to 100% at long range. Spin–orbit coupling is only in the values that name it, which are single points with any moment along the normal. Each listed charge's lowest state in the main cell was tested by our DFT code's search for lower electronic states. A charged cell is corrected to a lone defect by our own form of the dielectric-slab correction (after Komsa and others, Phys. Rev. X 4, 031044), with r²SCAN+rVV10's static polarisabilities and the far atoms' potentials.", "lab_check_and_known_error": "This kind missed its lab check for levels, sites and ionisation energies, and passed it for the type of doping. The levels were measured by tunnelling in Mo and W dichalcogenides on substrates, while these sheets are free, and are themselves uncertain by 0.1 to 0.35 eV. With spin–orbit shifts added, HSE06's one-electron levels missed 21 measured depths by 0.30 eV on average (14% of the gap, against a mark of 10%), mostly by being shallower, and ordered 87% of clearly different pairs rightly. Its charge transition levels missed 12 by 0.29 eV (15%), the screened hybrid's by 0.27 (14%), and both ordered only 55% rightly. HSE06 had the measured type of doping in 24 of 26 cases, and the site, shape or spin in 10 of 14, some of them measured on thicker crystals, and two hosts' ionisation energies missed by 3% on average. Before doubtful measurements were set aside those were 25 of 29, 10 of 15 and, for three hosts, 6%. No formation energy was checked against a measurement. In r²SCAN+rVV10, and mostly in Mo and W dichalcogenides, a cell about twice as large moved formation energies and levels by 0.02 eV on average (under 1% of the mean energy or gap), though a shallow carrier's can move by 0.2. In that functional VASP repeated 49 formation energies to 0.02 eV on average (0.7% of their mean size), and 99 levels to under 0.01 eV (0.3% of the gap). In 59 cases from across this kind, a search with three times the starts found an HSE06 state that was over 0.1 eV lower (4% of a typical gap) at 10 of 195 charges, by up to 0.85 eV, though at none in a Mo or W dichalcogenide.", "definitions": "A defect counts as named while its guests stay near their sites and no other atom leaves its own by most of a bond. Other defects of the same atoms, such as swaps, weren't searched in full. Charge transition levels are thermodynamic, between the lowest shapes and spins found at each charge, and include the weakly screened energy of charging a sheet in vacuum. Of the band gaps, only the screened hybrid's and G₀W₀'s have that energy too, so a level just beyond another method's edge (a negative depth) can be inside a free sheet's gap. The screened hybrid's depths can be a few tenths of an eV too large, as its gap is mostly wider than G₀W₀'s and lacks spin–orbit coupling. A substrate or a dielectric would narrow the gap, and make donors and acceptors shallower. A carrier spreads over the cell if its mean weight on the outer half of the atoms is over 60% of that on all. A charge that is only such a carrier isn't counted, and a method that doesn't hold a charge has no value for its levels. A defect that is positive at mid-gap acts as a donor, and one that is negative as an acceptor, while a neutral one may still be a deep trap. There two charges are given where a level lies within 0.1 eV, and a neutral defect's spread carrier counts as given up. The screening length is 2π times the in-plane polarisability. One-electron levels are Kohn–Sham eigenvalues above that method's valence band, aligned by the far atoms with no charge correction. They're among the ten bands on either side of the last filled one, less those that spread over the cell. Without spin or spin–orbit coupling each holds two electrons. HSE06's solid reservoirs have r²SCAN+rVV10's cells, which are scaled to its own minimum unless they hold layers, chains or molecules. In a limit that is rich in one of the host's elements, the monolayer sets the other's, and no further compound is considered. A method in which the monolayer is unstable against its elements has no such limits. Heights count from the bent sheet, and nearest atoms are in Å from the defect's middle, with z along the normal. Moments are Hirshfeld's. A small v is a vacancy.", "notes": ["The functionals differ over magnetic metals, and HSE06 suits them least, so formation energies from metallic Ni are less sure, though the levels don't rest on that. In HSE06, r²SCAN+rVV10 and rev-vdW-DF2 that metal has 0.9, 0.7 and 0.6 μB, and a cohesion of 3.4, 4.8 and 4.9 eV an atom.", "In HSE06 and r²SCAN+rVV10 neutral Ni_ad is metastable, since the same atoms are lower as another defect, which is described at the end. No barrier between them was calculated, and no other neutral value is of that form.", "Ni_ad(+2) is counted, in r²SCAN+rVV10 and the runs that start from it, with another shape. There: One Ni lies 1.23 Å from the sheet's middle plane, in a hollow, with 2 Se at 2.25 and 2.35 Å and 3 Ge at 2.27, 2.30 and 2.50 Å. Of the host's atoms, these have drawn together: Ge–Se from 3.46 to 2.70 Å. Of the host's atoms, these have drawn apart: Ge–Se from 2.52 to 3.00 Å and Ge–Se from 2.56 to 3.06 Å. The sheet bends by 0.3 Å across the cell.", "Ni_ad(+2) fits the model of its charge poorly, so its correction is less sure.", "Ni_ad(+1) is counted, in r²SCAN+rVV10 and the runs that start from it, with another shape. There: One Ni lies 1.26 Å from the sheet's middle plane, in a hollow, with 2 Se at 2.24 and 2.38 Å and 3 Ge at 2.31 (×2) and 2.48 Å. Of the host's atoms, these have drawn apart: Ge–Se from 2.52 to 3.00 Å. The sheet bends by 0.2 Å across the cell.", "Ni_ad(-1) ended with another shape in rev-vdW-DF2 than it started with.", "Ni_ad(-2) fits the model of its charge poorly, so its correction is less sure.", "At the charge -2 the atoms ended as another defect than HSE06's, or didn't settle, in rev-vdW-DF2, so those values are left out.", "In the screened hybrid the charge +2 is stable over less than 0.15 eV, which is within the method's error.", "In HSE06 the charge -2 is stable over less than 0.15 eV, which is within the method's error."], "host_values": {"lattice_constants_Å": {"HSE06": [3.798, 4.605], "r²SCAN+rVV10": [3.765, 4.633], "rev-vdW-DF2": [3.96, 4.285]}, "bonds_in_HSE06_Å": {"Ge–Se": [2.52, 2.57]}, "band_gap_eV": {"HSE06": 1.91, "screened hybrid": 2.65, "r²SCAN+rVV10": 1.61, "rev-vdW-DF2": 1.19, "r²SCAN+rVV10 with spin–orbit coupling": 1.57, "G₀W₀ from r²SCAN, on HSE06's structure": 2.65}, "valence_band_from_the_vacuum_eV": {"HSE06": -5.12, "screened hybrid": -5.51, "r²SCAN+rVV10": -4.99, "rev-vdW-DF2": -4.71, "r²SCAN+rVV10 with spin–orbit coupling": -4.97}, "static_screening_length_in_r²SCAN+rVV10_Å": 46.0, "carriers_trapped_by_the_perfect_sheet": {"about": "In the same cells and methods, the sheet with no defect was searched for a pair of holes or of electrons that traps itself, from joined atoms and broken bonds, and in HSE06 for a single carrier, from a few distortions. A positive depth means that they are lower trapped than in the band, and a negative one that the state is metastable. No barrier to trapping was calculated, and none of this was checked against a measurement.", "states": [{"carriers": "an electron", "structure_in_HSE06": "No bond is made or broken. The largest moment is 0.23 μB, on Ge.", "transition": "(0/-1)", "below_the_conduction_band_eV": {"HSE06": -0.34, "screened hybrid": 0.04}}, {"carriers": "two electrons", "structure_in_HSE06": "Of the host's atoms, these have drawn together: Ge–Ge from 3.94 to 2.61 Å, Ge–Se from 3.45 to 2.61 Å and Ge–Se from 3.45 to 2.74 Å. Of the host's atoms, these have drawn apart: Ge–Se from 2.57 to 3.12 Å, Ge–Se from 2.57 to 3.16 Å and Ge–Se from 2.57 to 3.47 Å. The sheet bends by 0.3 Å across the cell.", "transition": "(0/-2)", "below_the_conduction_band_eV": {"HSE06": -0.17, "screened hybrid": 0.22, "r²SCAN+rVV10": -0.33}}]}, "formation_energy_eV_per_formula_unit": {"HSE06": -0.36, "r²SCAN+rVV10": -0.17, "rev-vdW-DF2": -0.29}}, "formation_energy_when_neutral_eV": {"caution": "Some of these results are doubtful; see the notes after them.", "from fcc Ni": {"HSE06": 1.08, "r²SCAN+rVV10": 1.29, "rev-vdW-DF2": 0.88}, "notes_on_the_results": {"caution": ["At the charge 0 the same atoms were 0.3 eV lower as another defect, in HSE06, which isn't counted."]}}, "energy_released_as_the_free_neutral_atom_joins_the_sheet_eV": {"HSE06": 2.29, "r²SCAN+rVV10": 3.56, "rev-vdW-DF2": 3.99}, "charge_with_the_Fermi_level_at_mid_gap": {"HSE06": "0 or -1", "screened hybrid": "0", "r²SCAN+rVV10": "0", "rev-vdW-DF2": "0"}, "charges_stable_within_the_gap": {"HSE06": [1, 0, -1, -2], "screened hybrid": [2, 1, 0, -1, -2]}, "charge_transition_levels": [{"transition": "(+2/+1)", "caution": "Some of these results are doubtful; see the notes after them.", "from_the_vacuum_eV": {"HSE06": -5.54, "screened hybrid": -5.51, "r²SCAN+rVV10": -5.5, "r²SCAN+rVV10 with spin–orbit coupling": -5.49}, "above_the_valence_band_eV": {"HSE06": -0.42, "screened hybrid": 0.01, "r²SCAN+rVV10": -0.51, "r²SCAN+rVV10 with spin–orbit coupling": -0.52}, "below_the_conduction_band_eV": {"HSE06": 2.33, "screened hybrid": 2.65, "r²SCAN+rVV10": 2.12, "r²SCAN+rVV10 with spin–orbit coupling": 2.09}, "notes_on_the_results": {"caution": ["The defect overlaps its images, so this value depends on the cell's size. In r²SCAN+rVV10 it moves by -0.14 eV from Γ to the zone's boundary. At the charge +2, r²SCAN+rVV10 has another shape or spin than HSE06, and rev-vdW-DF2 starts from that. At the charge +1, r²SCAN+rVV10 has another shape or spin than HSE06, and rev-vdW-DF2 starts from that."]}}, {"transition": "(+1/0)", "caution": "Some of these results are doubtful; see the notes after them.", "from_the_vacuum_eV": {"HSE06": -4.57, "screened hybrid": -4.89, "r²SCAN+rVV10": -4.92, "r²SCAN+rVV10 with spin–orbit coupling": -4.91}, "above_the_valence_band_eV": {"HSE06": 0.54, "screened hybrid": 0.62, "r²SCAN+rVV10": 0.07, "r²SCAN+rVV10 with spin–orbit coupling": 0.06}, "below_the_conduction_band_eV": {"HSE06": 1.37, "screened hybrid": 2.03, "r²SCAN+rVV10": 1.54, "r²SCAN+rVV10 with spin–orbit coupling": 1.51}, "notes_on_the_results": {"caution": ["At the charge +1, r²SCAN+rVV10 has another shape or spin than HSE06, and rev-vdW-DF2 starts from that. At the charge 0 the same atoms were 0.3 eV lower as another defect, in HSE06, which isn't counted."]}}, {"transition": "(0/-1)", "caution": "Some of these results are doubtful; see the notes after them.", "from_the_vacuum_eV": {"HSE06": -4.08, "screened hybrid": -3.95, "r²SCAN+rVV10": -3.91, "rev-vdW-DF2": -3.51, "r²SCAN+rVV10 with spin–orbit coupling": -3.92}, "above_the_valence_band_eV": {"HSE06": 1.03, "screened hybrid": 1.57, "r²SCAN+rVV10": 1.07, "rev-vdW-DF2": 1.2, "r²SCAN+rVV10 with spin–orbit coupling": 1.05}, "below_the_conduction_band_eV": {"HSE06": 0.88, "screened hybrid": 1.09, "r²SCAN+rVV10": 0.53, "rev-vdW-DF2": -0.01, "r²SCAN+rVV10 with spin–orbit coupling": 0.52}, "notes_on_the_results": {"caution": ["At the charge 0 the same atoms were 0.3 eV lower as another defect, in HSE06, which isn't counted."]}}, {"transition": "(-1/-2)", "from_the_vacuum_eV": {"HSE06": -3.23, "screened hybrid": -3.54, "r²SCAN+rVV10": -3.56, "r²SCAN+rVV10 with spin–orbit coupling": -3.56}, "above_the_valence_band_eV": {"HSE06": 1.89, "screened hybrid": 1.97, "r²SCAN+rVV10": 1.42, "r²SCAN+rVV10 with spin–orbit coupling": 1.41}, "below_the_conduction_band_eV": {"HSE06": 0.02, "screened hybrid": 0.68, "r²SCAN+rVV10": 0.18, "r²SCAN+rVV10 with spin–orbit coupling": 0.16}, "notes_on_the_results": {"caution": ["In HSE06 the perfect sheet's own level for trapped electrons is deeper than this one or within 0.2 eV of it, so in this step the defect holds them little better, if at all."]}}], "agreement_of_the_methods": "HSE06, r²SCAN+rVV10 and rev-vdW-DF2 agree on the sign of the formation energy from the elements, and span 0.41 eV, or 32% of the largest. HSE06, screened hybrid, r²SCAN+rVV10 and rev-vdW-DF2 agree on its charge at mid-gap, though a level lies close to there. From the vacuum, the 3 functionals' (+2/+1) levels span 0.04 eV, or 2% of HSE06's gap. From the vacuum, the 3 functionals' (+1/0) levels span 0.35 eV, or 18% of HSE06's gap. From the vacuum, the 4 functionals' (0/-1) levels span 0.57 eV, or 30% of HSE06's gap. From the vacuum, the 3 functionals' (-1/-2) levels span 0.33 eV, or 17% of HSE06's gap.", "states": [{"charge": 2, "method": "HSE06", "net_spin_μB": 0, "structure": "One Ni lies 0.34 Å beyond the sheet's outer plane of atoms, in a hollow, with 2 Ge at 2.27 Å and 2 Se at 2.28 and 2.30 Å. Of the host's atoms, these have drawn together: Ge–Se from 3.45 to 2.63 Å. Of the host's atoms, these have drawn apart: Ge–Se from 2.57 to 3.22 Å. The sheet bends by 0.3 Å across the cell.", "Bader_charges_e": ["Ni +0.18"], "one_electron_levels_in_the_gap_eV": {"HSE06": ["1.02: empty, 41% on Se, 40% on Ge, 19% on Ni"], "r²SCAN+rVV10 with spin–orbit coupling": ["0.47 (×2): empty", "1.15 (×2): empty"]}, "charge_correction_eV": 2.27, "nearest_atoms": ["Ni 0.00 0.00 1.35", "Ge 2.16 -0.16 0.66", "Ge -2.09 -0.63 0.72", "Se -0.12 2.20 0.75", "Se -0.20 -2.28 1.19", "Ge -0.13 1.68 -1.77", "Se 1.89 0.04 -1.75", "Se -2.05 -0.09 -1.67"], "next_states_found": [{"higher_by_eV": {"HSE06": 0.3}, "net_spin_μB": 2, "structure": "One Ni lies 0.88 Å beyond the sheet's outer plane of atoms, in a hollow, with 1 Ge at 2.34 Å and 2 Se at 2.38 Å."}]}, {"charge": 1, "method": "HSE06", "net_spin_μB": 1, "structure": "One Ni lies 0.63 Å beyond the sheet's outer plane of atoms, in a hollow, with 2 Ge at 2.33 Å and 2 Se at 2.34 and 2.45 Å.", "largest_moments_μB": ["Ni 0.70"], "Bader_charges_e": ["Ni +0.28"], "one_electron_levels_in_the_gap_eV": {"HSE06": ["1.56: down, empty, 50% on Ge, 34% on Se, 17% on Ni"], "r²SCAN+rVV10 with spin–orbit coupling": ["0.20: filled", "0.50: empty", "1.29: empty", "1.41: empty"]}, "charge_correction_eV": 0.59, "nearest_atoms": ["Ni 0.00 0.00 1.84", "Ge -2.10 -0.63 1.05", "Ge 2.10 -0.64 1.05", "Se 0.00 2.20 1.06", "Se 0.01 -2.39 1.31", "Ge 0.01 1.57 -1.42", "Se -1.94 -0.15 -1.36", "Se 1.95 -0.15 -1.36"]}, {"charge": 0, "method": "HSE06", "net_spin_μB": 0, "structure": "One Ni lies 1.25 Å from the sheet's middle plane, in a hollow, with 2 Se at 2.23 and 2.40 Å and 3 Ge at 2.35 (×2) and 2.44 Å. The sheet bends by 0.2 Å across the cell.", "Bader_charges_e": ["Ni -0.05"], "one_electron_levels_in_the_gap_eV": {"HSE06": ["0.22: filled, 53% on Se, 36% on Ge, 11% on Ni"], "r²SCAN+rVV10 with spin–orbit coupling": ["0.21 (×2): filled"]}, "nearest_atoms": ["Ni 0.00 0.00 1.33", "Se -0.01 2.15 1.91", "Ge 2.21 -0.76 1.11", "Ge -2.21 -0.77 1.11", "Se -0.01 -2.40 1.25", "Ge -0.01 1.09 -0.86", "Se 2.05 -0.44 -1.36", "Se -2.06 -0.44 -1.36"], "next_states_found": [{"higher_by_eV": {"HSE06": 0.02}, "net_spin_μB": 0, "structure": "One Se lies 0.94 Å outwards and 0.68 Å sideways from a site of Se, with 1 Ni at 2.28 Å and 2 Ge at 2.51 and 2.56 Å. From it, that site's other neighbours are 1 Ge at 3.45 Å. One Ni lies 0.08 Å beyond the sheet's outer plane of atoms, in a hollow, with 3 Ge at 2.26, 2.37 and 2.46 Å and 2 Se at 2.28 and 2.70 Å. Of the host's atoms, these have drawn apart: Ge–Se from 2.57 to 3.57 Å. The sheet bends by 0.5 Å across the cell."}, {"higher_by_eV": {"HSE06": 0.03}, "net_spin_μB": 0, "structure": "One Se lies 1.08 Å outwards and 0.73 Å sideways from a site of Se, with 1 Ni at 2.28 Å and 2 Ge at 2.54 Å. From it, that site's other neighbours are 1 Ge at 3.55 Å. One Ni lies 0.20 Å beyond the sheet's outer plane of atoms, in a hollow, with 1 Se at 2.28 Å and 3 Ge at 2.30, 2.39 and 2.65 Å. The sheet bends by 0.4 Å across the cell. Its moments are opposed (a broken-symmetry state), so this isn't a true gap between multiplets."}]}, {"charge": -1, "method": "HSE06", "net_spin_μB": 1, "structure": "One Se lies 1.25 Å outwards and 0.93 Å sideways from a site of Se, with 1 Ni at 2.32 Å and 2 Ge at 2.52 and 2.54 Å. From it, that site's other neighbours are 1 Ge at 3.94 Å. One Ni lies 0.26 Å outwards and 1.14 Å sideways from a site of Se, with 1 Se at 2.32 Å and 3 Ge at 2.42 (×2) and 2.44 Å. Of the host's atoms, these have drawn apart: Ge–Se from 2.57 to 3.42 Å. The sheet bends by 0.4 Å across the cell.", "largest_moments_μB": ["Ni 0.86", "Se 0.06", "Ge 0.05"], "Bader_charges_e": ["Se -0.77", "Ni +0.07"], "one_electron_levels_in_the_gap_eV": {"HSE06": ["0.32: up, filled, 48% on Ge, 46% on Se, 6% on Ni"], "r²SCAN+rVV10 with spin–orbit coupling": ["0.41: filled", "1.00: empty"]}, "charge_correction_eV": 0.59, "nearest_atoms": ["Se -0.13 0.97 2.68", "Ni 0.29 -1.01 1.53", "Ge -0.08 -0.78 -0.85", "Ge -1.56 -2.53 1.15", "Ge 1.66 -2.94 0.92", "Ge 2.03 1.96 1.83", "Ge -2.31 1.98 1.85", "Se 3.58 -0.13 1.29", "Se -2.00 2.32 -0.63", "Se 1.70 2.36 -0.64", "Se 1.82 -2.40 -1.47", "Se -0.13 -4.65 0.97", "Se -3.88 -0.07 1.41", "Se -2.06 -2.29 -1.28"]}, {"charge": -2, "method": "HSE06", "net_spin_μB": 0, "structure": "One Se lies 1.29 Å outwards and 0.95 Å sideways from a site of Se, with 1 Ni at 2.26 Å and 2 Ge at 2.53 Å. From it, that site's other neighbours are 1 Ge at 4.01 Å. One Ni lies 0.10 Å outwards and 0.89 Å sideways from a site of Se, with 1 Se at 2.26 Å and 3 Ge at 2.30 Å. Of the host's atoms, these have drawn apart: Ge–Se from 2.57 to 3.38 Å (×2). The sheet bends by 0.4 Å across the cell.", "Bader_charges_e": ["Se -0.76", "Ni -0.31"], "one_electron_levels_in_the_gap_eV": {"HSE06": [], "r²SCAN+rVV10 with spin–orbit coupling": ["0.07 (×2): filled", "0.29 (×2): filled"]}, "charge_correction_eV": 2.31, "nearest_atoms": ["Se 0.00 0.92 2.78", "Ni 0.00 -0.92 1.45", "Ge 0.00 -0.82 -0.84", "Ge 1.52 -2.62 1.16", "Ge -1.52 -2.62 1.16", "Ge -2.19 1.84 1.90", "Ge 2.19 1.84 1.90", "Se -1.86 2.24 -0.57", "Se 1.86 2.25 -0.57", "Se -1.96 -2.42 -1.31", "Se 1.97 -2.42 -1.31", "Se 0.00 -4.68 1.12", "Se 3.79 -0.18 1.38", "Se -3.79 -0.18 1.38"]}], "lowest_neutral_shapes_of_the_search": [{"method": "r²SCAN+rVV10, roughly, in the small cell", "above_the_lowest_eV": 0.0, "net_spin_μB": 0, "structure": "One Ni lies 1.19 Å from the sheet's middle plane, in a hollow, with 2 Se at 2.22 and 2.45 Å and 3 Ge at 2.33 (×2) and 2.41 Å. Of the host's atoms, these have drawn apart: Ge–Se from 2.52 to 3.05 Å."}, {"method": "r²SCAN+rVV10, roughly, in the small cell", "above_the_lowest_eV": 0.13, "net_spin_μB": 0, "structure": "One Se lies 0.91 Å outwards and 0.72 Å sideways from a site of Se, with 1 Ni at 2.26 Å and 2 Ge at 2.51 and 2.54 Å. From it, that site's other neighbours are 1 Ge at 3.45 Å. One Ni lies 0.04 Å beyond the sheet's outer plane of atoms, in a hollow, with 3 Ge at 2.26, 2.36 and 2.44 Å and 2 Se at 2.26 and 2.79 Å. Of the host's atoms, these have drawn apart: Ge–Se from 2.56 to 3.43 Å. The sheet bends by 0.3 Å across the cell."}, {"method": "r²SCAN+rVV10, roughly, in the small cell", "above_the_lowest_eV": 0.27, "net_spin_μB": 0, "structure": "One Ni lies 0.31 Å beyond the sheet's outer plane of atoms, in a hollow, with 2 Ge at 2.27 Å and 2 Se at 2.27 and 2.33 Å. Of the host's atoms, these have drawn apart: Ge–Se from 2.56 to 3.01 Å."}, {"method": "r²SCAN+rVV10, roughly, in the small cell", "above_the_lowest_eV": 0.51, "net_spin_μB": 0, "structure": "One Ni lies 0.93 Å beyond the sheet's outer plane of atoms, in a hollow, with 1 Se at 2.22 Å and 2 Ge at 2.25 Å."}], "the_same_neutral_atoms_as_another_defect": {"lower_by_eV": {"HSE06": 0.28, "r²SCAN+rVV10": 0.34}, "method": "HSE06", "net_spin_μB": 0, "structure": "One Ni lies 0.41 Å from the sheet's middle plane, in a hollow, with 4 Ge at 2.35, 2.51, 2.53 and 2.63 Å and 3 Se at 2.37 Å."}, "run_times": ["r²SCAN+rVV10 single point in our DFT code (48 atoms): 20 s on 4 vCPUs (AMD EPYC).", "r²SCAN+rVV10 rough relaxations of the search, up to eight in turn, in our DFT code, 27 runs (49 atoms): 54 to 5,563 s each on 4 vCPUs (AMD EPYC 9755).", "relaxations with a learned potential, and not DFT (49 atoms): 3 s on one shared H100.", "relaxations with the learned potential PET-MAD, and not DFT (49 atoms): 82 s on 16 vCPUs (Intel Xeon).", "r²SCAN+rVV10 single point in our DFT code, 7 runs (100 to 101 atoms): 39 to 298 s each on 16 vCPUs (AMD EPYC, AMD EPYC 9755, Intel Xeon Platinum 8259CL).", "r²SCAN+rVV10 relaxation in our DFT code, 18 runs (101 atoms): 159 to 745 s each on 16 vCPUs (AMD EPYC 9755, Intel Xeon 6975P-C).", "HSE06 single point in our DFT code (100 atoms): 10 s on one H200.", "HSE06 relaxation in our DFT code, 25 runs (101 atoms): 16 to 78 s each on one H100.", "r²SCAN+rVV10 search for a lower electronic state in our DFT code, 9 runs (101 atoms): 396 to 678 s each on 16 vCPUs (AMD EPYC 9755, Intel Xeon 6975P-C).", "HSE06 search for a lower electronic state in our DFT code, 7 runs (101 atoms): 51 to 70 s each on one H100.", "screened hybrid single point in our DFT code (100 atoms): 30 s on one H200.", "screened hybrid single point with a search for a lower electronic state in our DFT code, 5 runs (101 atoms): 47 to 161 s each on one H100.", "rev-vdW-DF2 single point in our DFT code (100 atoms): 35 s on 16 vCPUs (AMD EPYC).", "rev-vdW-DF2 relaxation with a search for a lower electronic state in our DFT code, 5 runs (101 atoms): 130 to 403 s each on 16 vCPUs (AMD EPYC 9755).", "r²SCAN+rVV10 spin–orbit single point in our DFT code (100 atoms): 13 s on one H200.", "r²SCAN+rVV10 spin–orbit single point with a search for a lower electronic state in our DFT code, 5 runs (101 atoms): 20 to 40 s each on one H100."]}